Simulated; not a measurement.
{"material": "amorphous SiO₂/largely crystalline HfO₂ with an oxide layer of P", "family": "dipole layers between amorphous silica and largely crystalline hafnia", "design": {"dopant": "P", "codopant": null, "share": 50}, "added_cations_1e14_per_cm2": {"P": 7.26}, "method": "Learned potentials made this structure. NEP89 quenched the two films, and PET-MAD relaxed them, and then, with every mass set to 25 u, melted the middle of the stack at 5000 K, held it at 3200 K for 4.5 ps, cooled it to 1400 K in 9 ps and then to 100 K, and relaxed it. r²SCAN at 500 eV (PAW, Γ point, dipole correction) then relaxed it for up to 12 steps, towards 0.12 eV/Å. Atoms tagged 0 stayed where the potentials put them, and those tagged 2 moved as one body. The undoped stacks' and crystalline oxides' values were calculated beforehand in the DFT code, with the same PAW files. A threshold shift is the vacuum step of a blank, which is the same stack with a layer of HfO₂, less this stack's. In trials with P alone, no chain of bonds joined the silica to the hafnia in 3 of 16 cells. The shift of such a cell is that of two separate faces with the oxide between them, and not of a bonded gate stack.", "check_against_measurements": "This method missed its check: for six elements, differences between mean shifts were 0.32 V off, where 0.25 was allowed and predicting no change gives 0.44. That supports a large change's direction, and not its size. The other quantities are unchecked. No measured shift was compared for P.", "limits": "There is no silicon channel, gate metal or fixed charge, and the layer was put at the interface by hand. The potentials have no explicit long-range electrostatics. PET-MAD's energies favour large dipoles more than r²SCAN's do, so it probably exaggerates differences between layers. The slab's free faces can set its gap. The melt's height is fixed by an assumed volume for each oxide, which the added thickness mostly repeats.", "note": "This is one small glass. Its step scatters from glass to glass by 0.6 to 1.2 V, depending on the layer, so only the mean of many is a prediction. A state's shares are as the DFT code divides it among the atoms, and another division would give other shares.", "zero_of_the_shifts": "The blank only adds HfO₂ to HfO₂, which should shift nothing, yet its vacuum step lies 0.26 ± 0.05 V from that of the stack with no layer, for an unknown cause. So the zero of these shifts is unsure by about that much, and those from the blank were mostly more negative than the measured ones.", "threshold_shift_of_all_cells_V": {"mean": -0.386, "standard_error": 0.126, "cells": 123, "mean_from_the_stack_with_no_layer": -0.117}, "r2SCAN": {"vacuum_step_hafnia_less_silica_eV": -1.265, "slab_gap_eV": 4.364, "highest_filled_state_shares": {"O": 0.94, "Si": 0.0, "Hf": 0.05, "P": 0.0}, "lowest_empty_state_shares": {"O": 0.42, "Si": 0.0, "Hf": 0.57, "P": 0.0}, "threshold_shift_V": -0.395, "largest_force_left_eV_per_angstrom": 0.109, "dopants": {"P": {"effective_coordination_number": 3.86, "oxygen_bond_angstrom": 1.533, "share_of_its_oxygens_on_Si": 0.07, "share_of_its_oxygens_on_Hf": 0.63}}, "Si_O_Si_bridges": 47, "oxygens_on_one_Si": 2, "O_O_bonds": 0}, "structure_from_the_learned_potentials": {"cell_angstrom": [10.5, 10.5, 30.0], "elements": "O O O O O O Si O O O O Si O Si O O O O O O Si Si O O O Si O O Si Si O O Si O O O Si Si O O O Si O Si O Si O O O O O Si Si Si O O Si Si O Si O Si O Si O O O Si O O O Si O Hf Hf O O Hf O Hf Hf O O Hf O O Hf O O O O O Hf Hf Hf O O O O O O Hf O Hf O O O Hf O Hf O Hf Hf Hf O O Hf O O O O O O Hf O O O O O O O O Hf O O O Hf Hf O O Hf Hf O O O O O P O O P O O O O O O P O O O O O O P P P P O O O P", "tags": "0111001010010010101010111001010000101100101101000110011100100100110111011222112211222222211111112221222212221112211111212111122211211221212221111111111111111111111111111111", "positions_angstrom": [[5.513, 0.102, 5.338], [9.651, 0.643, 9.624], [0.115, 6.453, 11.875], [6.408, 6.822, 9.928], [1.048, 9.253, 6.101], [4.401, 6.578, 8.226], [4.32, 3.42, 9.454], [0.268, 1.223, 5.296], [5.222, 0.359, 12.002], [9.171, 1.807, 7.282], [7.974, 6.078, 5.168], [3.879, 0.854, 11.239], [6.774, 4.021, 6.147], [9.333, 6.546, 7.91], [8.067, 0.359, 11.799], [2.059, 8.61, 8.415], [9.587, 8.86, 11.068], [5.366, 3.629, 8.228], [9.405, 6.716, 9.515], [2.837, 3.448, 8.788], [5.267, 7.578, 9.101], [8.251, 4.642, 5.947], [4.487, 4.564, 10.601], [8.12, 6.706, 11.856], [3.26, 4.452, 15.508], [6.03, 10.327, 8.352], [4.247, 4.987, 6.184], [6.5, 0.17, 9.813], [10.263, 1.562, 8.435], [2.732, 8.804, 9.874], [8.074, 7.434, 7.355], [4.642, 2.486, 5.929], [9.298, 1.867, 5.662], [9.106, 3.44, 5.225], [0.231, 0.671, 11.952], [2.879, 0.58, 5.836], [6.599, 10.28, 11.383], [1.581, 6.349, 11.206], [4.71, 0.629, 7.811], [7.489, 8.835, 5.241], [2.848, 1.25, 12.42], [4.408, 0.924, 6.221], [1.804, 7.905, 10.823], [1.349, 1.807, 12.236], [7.22, 0.104, 7.298], [4.281, 5.23, 12.056], [5.75, 8.758, 8.114], [9.016, 5.047, 7.336], [2.831, 7.26, 6.28], [1.484, 2.967, 11.126], [2.957, 10.344, 10.323], [1.318, 0.357, 6.217], [1.547, 7.996, 7.007], [1.485, 3.704, 9.677], [2.801, 5.878, 12.157], [1.452, 5.305, 9.953], [7.268, 7.373, 5.922], [4.265, 6.544, 6.604], [6.539, 8.716, 11.634], [5.257, 3.793, 6.616], [1.049, 0.831, 7.754], [6.605, 7.122, 11.53], [5.643, 7.14, 5.962], [7.098, 10.354, 5.686], [4.406, 2.041, 10.283], [4.215, 8.207, 10.138], [0.276, 7.023, 7.29], [9.516, 10.488, 11.111], [5.475, 6.277, 12.318], [0.221, 3.048, 8.93], [8.124, 0.929, 5.024], [9.432, 7.225, 11.065], [0.568, 0.609, 15.278], [0.418, 1.931, 24.545], [0.419, 7.186, 24.543], [5.671, 3.084, 24.967], [10.297, 0.249, 18.721], [3.714, 5.653, 20.844], [9.172, 8.336, 24.968], [9.169, 9.771, 23.439], [0.569, 3.354, 20.63], [9.138, 9.929, 21.403], [2.164, 8.334, 24.969], [7.418, 7.188, 24.548], [7.418, 0.682, 22.959], [3.918, 0.682, 22.956], [2.169, 4.52, 23.446], [5.669, 8.336, 24.976], [9.169, 5.894, 24.917], [7.21, 2.707, 20.289], [2.201, 4.321, 21.393], [2.271, 9.825, 21.355], [6.524, 8.427, 20.224], [6.798, 5.129, 17.03], [7.77, 0.913, 20.839], [5.876, 10.105, 21.245], [7.422, 3.408, 23.152], [3.919, 5.933, 22.961], [0.422, 5.925, 22.964], [9.897, 8.211, 17.262], [0.42, 3.399, 23.154], [3.918, 7.184, 24.548], [5.666, 0.644, 24.913], [2.168, 9.769, 23.438], [1.986, 6.707, 20.594], [0.418, 8.649, 23.145], [2.171, 5.892, 24.918], [5.67, 4.525, 23.442], [6.955, 1.968, 15.042], [3.671, 0.885, 20.748], [1.814, 1.702, 20.582], [5.668, 9.772, 23.444], [9.172, 4.522, 23.445], [8.884, 9.935, 17.682], [8.61, 1.243, 16.826], [9.432, 4.732, 21.203], [1.769, 4.271, 17.149], [3.695, 10.144, 19.311], [2.167, 3.081, 24.974], [0.575, 8.607, 19.967], [3.919, 3.407, 23.157], [8.204, 7.414, 20.685], [9.927, 6.307, 18.89], [0.373, 0.136, 20.608], [5.557, 3.657, 17.812], [9.168, 0.641, 24.912], [3.92, 8.656, 23.159], [0.418, 0.675, 22.96], [9.646, 1.866, 20.806], [7.088, 5.488, 18.943], [7.418, 5.934, 22.964], [7.613, 10.02, 19.263], [2.717, 8.441, 19.787], [9.169, 3.084, 24.972], [5.667, 5.894, 24.916], [5.564, 0.025, 14.712], [7.419, 1.938, 24.541], [10.209, 6.97, 20.714], [7.418, 8.656, 23.157], [2.167, 0.639, 24.91], [3.918, 1.934, 24.542], [7.406, 4.616, 20.604], [5.56, 4.798, 21.338], [8.124, 3.632, 16.532], [7.332, 9.456, 16.24], [4.454, 2.494, 19.784], [9.291, 2.364, 14.699], [6.178, 9.127, 15.318], [4.855, 8.794, 16.205], [5.48, 1.12, 17.005], [5.573, 1.34, 15.576], [0.631, 6.004, 16.782], [5.912, 8.209, 18.35], [4.522, 2.312, 14.907], [4.552, 7.542, 20.52], [0.964, 2.559, 13.632], [3.402, 7.744, 17.941], [9.876, 6.677, 17.379], [3.16, 2.822, 17.642], [4.319, 4.084, 13.239], [8.57, 6.196, 16.748], [6.385, 8.152, 14.259], [5.222, 6.418, 16.823], [0.738, 3.068, 16.016], [0.362, 2.019, 14.965], [8.246, 2.313, 15.859], [4.815, 7.76, 17.383], [4.264, 3.375, 18.54], [5.816, 4.474, 15.202], [0.784, 3.888, 18.794], [3.668, 4.776, 18.973], [4.478, 3.94, 14.788]]}, "structure_after_r2SCAN": {"cell_angstrom": [10.5, 10.5, 30.0], "elements": "O O O O O O Si O O O O Si O Si O O O O O O Si Si O O O Si O O Si Si O O Si O O O Si Si O O O Si O Si O Si O O O O O Si Si Si O O Si Si O Si O Si O Si O O O Si O O O Si O Hf Hf O O Hf O Hf Hf O O Hf O O Hf O O O O O Hf Hf Hf O O O O O O Hf O Hf O O O Hf O Hf O Hf Hf Hf O O Hf O O O O O O Hf O O O O O O O O Hf O O O Hf Hf O O Hf Hf O O O O O P O O P O O O O O O P O O O O O O P P P P O O O P", "tags": "0111001010010010101010111001010000101100101101000110011100100100110111011222112211222222211111112221222212221112211111212111122211211221212221111111111111111111111111111111", "positions_angstrom": [[5.513, 0.102, 5.338], [9.651, 0.646, 9.624], [0.109, 6.456, 11.869], [6.405, 6.846, 9.933], [1.048, 9.253, 6.101], [4.401, 6.578, 8.226], [4.32, 3.424, 9.46], [0.268, 1.223, 5.296], [5.218, 0.373, 12.01], [9.171, 1.807, 7.282], [7.974, 6.078, 5.168], [3.873, 0.862, 11.244], [6.774, 4.021, 6.147], [9.333, 6.546, 7.91], [8.063, 0.371, 11.799], [2.059, 8.61, 8.415], [9.586, 8.872, 11.066], [5.366, 3.629, 8.228], [9.399, 6.724, 9.514], [2.837, 3.448, 8.788], [5.258, 7.586, 9.102], [8.251, 4.642, 5.947], [4.49, 4.556, 10.626], [8.115, 6.721, 11.856], [3.241, 4.538, 15.554], [6.03, 10.327, 8.352], [4.247, 4.987, 6.184], [6.493, 0.152, 9.82], [10.263, 1.562, 8.435], [2.726, 8.812, 9.877], [8.074, 7.434, 7.355], [4.642, 2.486, 5.929], [9.298, 1.867, 5.662], [9.106, 3.44, 5.225], [0.223, 0.692, 11.959], [2.879, 0.58, 5.836], [6.593, 10.287, 11.395], [1.573, 6.356, 11.198], [4.71, 0.629, 7.811], [7.489, 8.835, 5.241], [2.841, 1.266, 12.423], [4.408, 0.924, 6.221], [1.796, 7.91, 10.818], [1.342, 1.827, 12.247], [7.22, 0.104, 7.298], [4.278, 5.248, 12.071], [5.75, 8.758, 8.114], [9.016, 5.047, 7.336], [2.831, 7.26, 6.28], [1.478, 2.987, 11.135], [2.952, 10.351, 10.326], [1.318, 0.357, 6.217], [1.547, 7.996, 7.007], [1.484, 3.709, 9.676], [2.792, 5.882, 12.149], [1.446, 5.311, 9.944], [7.268, 7.373, 5.922], [4.265, 6.544, 6.604], [6.526, 8.728, 11.679], [5.257, 3.793, 6.616], [1.049, 0.831, 7.754], [6.601, 7.14, 11.533], [5.643, 7.14, 5.962], [7.098, 10.354, 5.686], [4.406, 2.041, 10.281], [4.208, 8.215, 10.137], [0.276, 7.023, 7.29], [9.512, 10.5, 11.115], [5.467, 6.305, 12.323], [0.223, 3.047, 8.928], [8.124, 0.929, 5.024], [9.429, 7.237, 11.065], [0.537, 0.651, 15.293], [0.456, 2.166, 24.691], [0.457, 7.421, 24.69], [5.71, 3.32, 25.113], [10.315, 0.408, 18.819], [3.764, 5.856, 20.993], [9.211, 8.571, 25.114], [9.208, 10.006, 23.586], [0.616, 3.544, 20.746], [9.172, 10.143, 21.54], [2.202, 8.569, 25.116], [7.456, 7.423, 24.695], [7.456, 0.917, 23.105], [3.956, 0.917, 23.103], [2.207, 4.755, 23.593], [5.707, 8.57, 25.122], [9.207, 6.129, 25.063], [7.262, 2.924, 20.498], [2.232, 4.534, 21.53], [2.308, 10.028, 21.49], [6.565, 8.631, 20.358], [6.82, 5.249, 17.134], [7.788, 1.108, 20.973], [5.93, 10.325, 21.385], [7.46, 3.643, 23.298], [3.957, 6.168, 23.108], [0.46, 6.16, 23.11], [9.92, 8.344, 17.376], [0.458, 3.634, 23.301], [3.956, 7.419, 24.694], [5.704, 0.879, 25.06], [2.206, 10.004, 23.584], [2.037, 6.916, 20.751], [0.457, 8.884, 23.291], [2.21, 6.127, 25.064], [5.708, 4.76, 23.589], [6.973, 2.077, 15.111], [3.706, 1.075, 20.891], [1.848, 1.894, 20.699], [5.706, 10.008, 23.59], [9.211, 4.758, 23.592], [8.91, 10.08, 17.792], [8.644, 1.379, 16.907], [9.495, 4.947, 21.335], [1.739, 4.349, 17.187], [3.776, 10.326, 19.469], [2.205, 3.316, 25.121], [0.618, 8.802, 20.092], [3.957, 3.642, 23.304], [8.234, 7.579, 20.795], [10.0, 6.47, 19.022], [0.396, 0.337, 20.707], [5.594, 3.788, 17.937], [9.206, 0.876, 25.058], [3.958, 8.891, 23.305], [0.456, 0.91, 23.106], [9.687, 2.061, 20.901], [7.138, 5.587, 19.043], [7.456, 6.169, 23.11], [7.65, 10.19, 19.382], [2.761, 8.644, 19.931], [9.207, 3.318, 25.118], [5.705, 6.128, 25.062], [5.575, 0.133, 14.813], [7.457, 2.173, 24.687], [10.267, 7.16, 20.842], [7.456, 8.891, 23.304], [2.206, 0.874, 25.057], [3.956, 2.169, 24.689], [7.458, 4.844, 20.755], [5.611, 5.026, 21.489], [8.139, 3.766, 16.56], [7.362, 9.579, 16.34], [4.486, 2.672, 19.923], [9.304, 2.461, 14.746], [6.197, 9.244, 15.432], [4.897, 8.928, 16.352], [5.521, 1.269, 17.096], [5.594, 1.458, 15.663], [0.637, 6.112, 16.883], [5.977, 8.315, 18.489], [4.532, 2.409, 14.981], [4.595, 7.754, 20.676], [0.961, 2.586, 13.646], [3.463, 7.9, 18.103], [9.906, 6.81, 17.507], [3.189, 3.02, 17.791], [4.33, 4.154, 13.299], [8.592, 6.321, 16.902], [6.381, 8.257, 14.38], [5.252, 6.546, 16.949], [0.78, 3.092, 16.051], [0.364, 2.065, 14.99], [8.268, 2.43, 15.92], [4.869, 7.891, 17.526], [4.301, 3.565, 18.685], [5.796, 4.588, 15.292], [0.83, 4.021, 18.888], [3.76, 4.968, 19.138], [4.476, 4.036, 14.854]]}, "run_times": ["melt and quench of 2 cells with the learned potential PET-MAD, 64 runs (172 atoms): 2,562 to 6,478 s each on 4 vCPUs (AMD EPYC, Intel Xeon).", "r²SCAN relaxation, 127 runs (172 atoms): 106 to 929 s each on 16 vCPUs (AMD EPYC, Intel Xeon).", "HSE06 single point, 4 runs (172 atoms): 365 to 768 s each on 16 vCPUs (AMD EPYC, Intel Xeon)."]}